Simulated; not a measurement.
{"formula": "Cs3CePu2Se6", "space_group": "C2/m", "property": "magnetic ground state among collinear orders", "method": {"name": "r²SCAN+rVV10", "program": "dft", "known_error": "On compounds of Ce, Yb and the actinides in our tests, it told rightly whether a magnet has a net moment or is an antiferromagnet in 29 of 41, and gave moments to 30 of 43 that have no magnetic order."}, "notes": ["The moments are spins alone, and a site's is that within a sphere whose radius is about 0.4 of its atom's shortest bond.", "A label such as Se1 counts that element's sites, in the structure's order.", "r²SCAN leaves the 4f electron of trivalent Ce at the Fermi level, which can make an insulator a metal. A partly filled 4f shell has several states in r²SCAN, and a calculation can end in one that is up to 0.1 eV per atom above the lowest.", "A partly filled 5f shell has several states in r²SCAN, and a calculation can end in one that is up to 0.1 eV per atom above the lowest, with another gap and another ranking of the magnetic orders.", "The moments on plutonium are the spins alone, without the orbital moment, which opposes the spin and is usually as large or larger. The real moments on plutonium, and their order, may be quite different, or they may vanish. With five 5f electrons plutonium's real moment is about 1 μB at most, and with six it is zero, so a larger spin here doesn't mean a larger real moment.", "r²SCAN puts the filled 5f levels of plutonium too high and the empty ones too low, so the real gap may be much wider than r²SCAN's.", "The moment on Ce is the spin alone, without the orbital moment, which opposes the spin and is usually larger."], "caution": "Some of these results are doubtful; see the notes after them.", "values": {"magnetic_order": "ferromagnetic", "kind_of_order_is_decided_in_this_method": false, "net_moment_μB_per_formula_unit": 11.0, "magnetisation_T": 0.31, "site_moments_μB": {"Ce": 1.03, "Pu": 4.84, "Se1": -0.05, "Se2": -0.05}, "list_of_orders": [{"order": "spins opposed in none of the Pu–Pu pairs at 4.35 Å, none at 4.39 Å, all at 8.66 Å and none of the Ce–Pu pairs at 4.35 Å", "energy_meV_per_magnetic_atom": 0.0}, {"order": "parallel spins", "energy_meV_per_magnetic_atom": 0}, {"order": "spins opposed in none of the Pu–Pu pairs at 4.35 Å, all at 4.39 Å, all at 8.66 Å and half of the Ce–Pu pairs at 4.35 Å", "energy_meV_per_magnetic_atom": 1.4}, {"order": "spins opposed in all of the Pu–Pu pairs at 4.35 Å, none at 4.39 Å, none at 8.66 Å and none of the Ce–Pu pairs at 4.35 Å", "energy_meV_per_magnetic_atom": 3.4}, {"order": "Ce opposed to Pu (spins opposed in none of the Pu–Pu pairs at 4.35 Å, none at 4.39 Å, none at 8.66 Å and all of the Ce–Pu pairs at 4.35 Å)", "energy_meV_per_magnetic_atom": 3.8}]}, "structure": {"cell": {"a": 7.516, "b": 13.152, "c": 8.664, "beta": 106.95}, "sites": [["Cs", "2a", 0, 0, 0], ["Cs", "4g", 0, 0.3344, 0], ["Ce", "2d", 0, 0.5, 0.5], ["Pu", "4h", 0, 0.167, 0.5], ["Se", "4i", 0.2247, 0, 0.6885], ["Se", "8j", 0.2317, 0.3315, 0.6895]], "relaxed_in": "r²SCAN+rVV10", "starting_structure": "a calculated one from the Alexandria database"}, "ground_state": {"method": "r²SCAN+rVV10", "program": "dft", "energy_above_hull_meV_per_atom": 2}, "notes_on_the_results": {"notes": ["By their coarse meshes of k-points, the list's energies can be several meV off.", "The magnetic order is undecided, since the lowest states are too close to rank with confidence. One of them has opposed spins and no net moment, and the values are for another.", "This is the lowest state found from 15 collinear starts. The list's distances and energies, per Ce or Pu atom, are from rougher runs with fewer k-points, on the structure relaxed from parallel spins. With the full k-points, and relaxed only where that promised a gain, the best other state lies within 0.1 meV per Ce or Pu atom of it. In the rougher runs, an opposed order at +3.3 meV per Ce or Pu atom has a gap in r²SCAN+rVV10 that is 0.09 eV wider than parallel spins'. The list leaves out further states, from +1.8 up.", "Its bands and formation energy have no values with spin–orbit coupling, since the further runs for that didn't find the crystal's gap again, even without the coupling.", "The sizes of their spin moments in μB with the coupling, and in brackets without it, are: Ce 1.02 (1.03), Pu 4.65 (4.80), net 10.69 (11.00) per formula unit."]}}